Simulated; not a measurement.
{"formula": "NiInNbS3", "space_group": "Cmcm", "property": "relaxed structure and formation energy", "method": {"name": "r²SCAN", "program": "dft", "known_error": "On compounds other than oxides and halides in our tests, it missed measured formation enthalpies by 0.06 eV per atom and volumes by 1.6% on average. Its competing phases and elements may have used any of our builds. Put on one zero, their energies agreed within 0.13 meV per atom in nine of ten, but about one magnetic run in fifty ended in another state."}, "notes": ["A learned potential took the relaxation's first steps, and DFT finished it. No distortion of lower symmetry was looked for, except any that an order of spins or orbitals brings, so the crystal may be unstable against one.", "The hull is built from a list of measured and predicted phases of these elements, in the same method. Most of those were relaxed by a learned potential and then loosely by DFT, which in a few left the potential's cell as it was.", "In our tests the cohesive energies of 22 transition metals missed by 0.4 eV per atom on average, and a compound carries its elements' errors in proportion.", "The states at the Fermi level are averaged over about 0.1 eV.", "A label such as S1 counts that element's sites, in the structure's order.", "Our list of phases has no other structure of this formula, so none was compared."], "values": {"formation_energy_eV_per_atom": -0.815, "energy_above_hull_meV_per_atom": 105, "cohesive_energy_eV_per_atom": 4.54, "band_gap_eV": 0.0, "states_at_fermi_level_per_eV_per_atom": 0.18, "unenhanced_sommerfeld_coefficient_mJ_per_K2_per_mol_of_atoms": 0.44, "density_g_per_cm3": 5.39, "volume_Å3_per_atom": 18.63, "magnetic_order": "none", "dimensions_of_bonding": 3, "is_polar": false, "nearest_neighbours_Å": {"Ni–S": 2.21, "Nb–S": 2.51, "In–S": 3.05}, "neighbours": {"Ni": "4 S (2 at 2.21 and 2 at 2.22 Å) and 4 Nb at 2.94 Å [NiS₄ tetrahedron, angles 102 to 111°]", "In": "8 S (4 at 3.05, 2 at 3.06 and 2 at 3.32 Å) and 2 In at 3.45 Å", "Nb": "6 S at 2.51 Å, 4 Ni at 2.94 Å and 2 Nb at 3.45 Å [NbS₆ octahedron, angles 86 to 94°]", "S1": "2 Ni at 2.21 Å (102° apart), 2 Nb at 2.51 Å and 2 In at 3.06 Å", "S2": "1 Ni at 2.22 Å, 2 Nb at 2.51 Å and 3 In (2 at 3.05 and 1 at 3.32 Å)"}, "shortest_distances_of_other_pairs_Å": {"Ni–Ni": 3.45, "Ni–In": 3.49}, "lowest_mixture_of_other_formulas": [{"formula": "NiNb3S6", "space_group": "P6_322", "share_of_atoms": 0.556, "formation_energy_eV_per_atom": -1.192, "structure_is_from": "the Materials Project"}, {"formula": "Ni3In2S2", "space_group": "R-3m", "share_of_atoms": 0.259, "formation_energy_eV_per_atom": -0.488, "structure_is_from": "the Materials Project"}, {"formula": "InS", "space_group": "P6_3/mmc", "share_of_atoms": 0.185, "formation_energy_eV_per_atom": -0.707, "structure_is_by_analogy": true}], "energy_above_that_mixture_meV_per_atom": 105}, "structure": {"cell": {"a": 3.445, "b": 13.919, "c": 9.326}, "sites": [["Ni", "4c", 0, 0.4664, 0.25], ["In", "4c", 0, 0.748, 0.25], ["Nb", "4a", 0, 0, 0], ["S", "4c", 0, 0.0659, 0.25], ["S", "8f", 0, 0.3739, 0.0561]], "relaxed_in": "r²SCAN", "before_relaxation": {"source": "a calculated one from the Alexandria database", "space_group": "Cmcm", "cell": {"a": 3.45, "b": 14.103, "c": 9.375}, "sites": [["Ni", "4c", 0, 0.4664, 0.25], ["In", "4c", 0, 0.7494, 0.25], ["Nb", "4a", 0, 0, 0], ["S", "4c", 0, 0.0667, 0.25], ["S", "8f", 0, 0.3744, 0.0555]]}}, "notes_on_the_results": {"notes": ["Through its 4 S, Ni shares edges with 3 In and 4 Nb, and corners with 2 Ni (Ni–S–Ni 102°) and 4 In. Through its 8 S, In shares faces with 2 In, edges with 3 Ni, 4 In and 6 Nb, and corners with 4 Ni and 4 Nb. Through its 6 S, Nb shares edges with 4 Ni, 6 In and 2 Nb, and corners with 4 In and 2 Nb (Nb–S–Nb 137°).", "The formation energy is relative to ferromagnetic fcc Ni, tetragonal In, bcc Nb and orthorhombic S₈.", "The InS in the mixture lies 5 meV per atom below a measured form, which is in space group Pnnm (COD 1540925).", "No lower state came from starting with parallel or opposed spins. The first, coarse run had moments, which died in the relaxation.", "It has no gap, as the valence and conduction bands overlap, by at least 0.61 eV."]}, "run_times": {"relaxation_and_ground_state": ["The learned potential PET-OMat, first guess at the structure, which DFT may not use (12 atoms): 13 s on 4 vCPUs (AMD EPYC).", "r²SCAN single point, 6 runs (12 atoms): from 16 s (144 k-points, light settings) to 35 s (144 k-points, spin-polarised, light settings) on 4 vCPUs (Intel Xeon), summing to 2.6 min.", "r²SCAN single point, 4 runs (24 atoms, 72 k-points, spin-polarised, light settings): 9 to 33 s each on 16 vCPUs, summing to 95 s.", "r²SCAN relaxation, 3 runs (12 atoms): from 6 s (432 k-points, 2 steps) to 37 s (180 k-points, spin-polarised, 8 steps) on 16 vCPUs, summing to 57 s.", "r²SCAN single point with band energies, 2 runs (12 atoms, 240 k-points): 7 s (bands at 172 k-points) and 48 s (bands at 602 k-points) on 16 vCPUs.", "r²SCAN single point with band energies, 2 runs (12 atoms, 240 k-points): 23 s (bands at 7 k-points) and 25 s (bands at 14 k-points) on 4 vCPUs (Intel Xeon).", "Together these used 70 vCPU-minutes."]}}